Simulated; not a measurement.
{"formula": "Rb2MgZr2Se6", "space_group": "C2/m", "property": "effective masses", "method": {"name": "r²SCAN+rVV10 without spin–orbit coupling or phonons, as the bare bands' conductivity masses, averaged over each edge's carriers at 300 K", "program": "The DFT code and BoltzTraP2 26.3.1", "known_error": "In our tests against HSE06 with spin–orbit coupling, r²SCAN's mean masses were 8% off for the electrons of 12 semiconductors and 13% off for the holes of nine, which were mostly too light."}, "notes": ["A carrier's mass is the harmonic mean over directions.", "The distance to the next band is the least at one k-point, among the states within 0.1 eV of the edge.", "Coordinates of k are in the reciprocal axes of the conventional cell.", "The remaining notes are on the crystal's structure and ground state.", "The gap in r²SCAN+rVV10 is typically 20 to 30% too narrow, by our tests."], "values": {"electron_mass_mₑ": 0.94, "electron_masses_by_direction_mₑ": {"at 2° from a": 0.68, "along b": 0.73, "at 2° from the normal to the ab plane": 2.9}, "electron_density_of_states_mass_mₑ": 2.6, "effective_density_of_conduction_states_at_300_K_per_cm3": 1.1e+20, "conduction_bottom_at": "zone-boundary point k = (0, 1, 0)", "distance_to_the_next_conduction_band_eV": 0.14, "hole_mass_mₑ": 0.65, "hole_masses_by_direction_mₑ": {"along b": 0.41, "along a": 0.47, "normal to the ab plane": 19}, "hole_density_of_states_mass_mₑ": 1.7, "effective_density_of_valence_states_at_300_K_per_cm3": 5.5e+19, "valence_top_at": "Γ", "distance_to_the_next_valence_band_eV": 0.0}, "structure": {"cell": {"a": 6.765, "b": 11.709, "c": 8.36, "beta": 105.35}, "sites": [["Rb", "4g", 0, 0.1649, 0], ["Mg", "2c", 0, 0, 0.5], ["Zr", "4h", 0, 0.3331, 0.5], ["Se", "4i", 0.2807, 0, 0.311], ["Se", "8j", 0.2316, 0.1686, 0.6879]], "relaxed_in": "r²SCAN+rVV10", "starting_structure": "a calculated one from the Alexandria database"}, "ground_state": {"method": "r²SCAN+rVV10", "program": "dft", "energy_above_hull_meV_per_atom": 0, "magnetic_order": "none"}, "run_times": {"this_property": ["r²SCAN+rVV10 single point with band energies, 5 runs (11 atoms, 30 k-points): from 14 s (bands at 55 k-points) to 45 s (bands at 320 k-points) on 16 vCPUs, summing to 2.7 min.", "BoltzTraP2, band interpolation and Boltzmann transport (11 atoms, 5 bands, 572 irreducible k-points): 5 s on 4 vCPUs (AMD EPYC).", "Together these used 43 vCPU-minutes."]}}